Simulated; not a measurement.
{"material": "amorphous SiO₂/largely crystalline HfO₂ with an oxide layer of 75% Al and 25% La", "family": "dipole layers between amorphous silica and largely crystalline hafnia", "design": {"dopant": "Al", "codopant": "La", "share": 25}, "added_cations_1e14_per_cm2": {"Al": 5.44, "La": 1.81}, "method": "Learned potentials made this structure. NEP89 quenched the two films, and PET-MAD relaxed them, and then, with every mass set to 25 u, melted the middle of the stack at 5000 K, held it at 3200 K for 4.5 ps, cooled it to 1400 K in 9 ps and then to 100 K, and relaxed it. r²SCAN at 500 eV (PAW, Γ point, dipole correction) then relaxed it for up to 12 steps, towards 0.12 eV/Å. Atoms tagged 0 stayed where the potentials put them, and those tagged 2 moved as one body. The undoped stacks' and crystalline oxides' values were calculated beforehand in the DFT code, with the same PAW files. A threshold shift is the vacuum step of a blank, which is the same stack with a layer of HfO₂, less this stack's.", "check_against_measurements": "This method missed its check: for six elements, differences between mean shifts were 0.32 V off, where 0.25 was allowed and predicting no change gives 0.44. That supports a large change's direction, and not its size. The other quantities are unchecked. Measured with Al alone, in other stacks: +40 mV for each 10¹⁴/cm² (Suarez-Segovia et al., IEEE Electron Device Letters), and +0.12 V for 0.56 nm of its oxide (Zheng et al., IEEE Transactions on Electron Devices, 2022).", "limits": "There is no silicon channel, gate metal or fixed charge, and the layer was put at the interface by hand. The potentials have no explicit long-range electrostatics. PET-MAD's energies favour large dipoles more than r²SCAN's do, so it probably exaggerates differences between layers. The slab's free faces can set its gap. The melt's height is fixed by an assumed volume for each oxide, which the added thickness mostly repeats.", "note": "This is one small glass. Its step scatters from glass to glass by 0.6 to 1.2 V, depending on the layer, so only the mean of many is a prediction. A state's shares are as the DFT code divides it among the atoms, and another division would give other shares.", "zero_of_the_shifts": "The blank only adds HfO₂ to HfO₂, which should shift nothing, yet its vacuum step lies 0.26 ± 0.05 V from that of the stack with no layer, for an unknown cause. So the zero of these shifts is unsure by about that much, and those from the blank were mostly more negative than the measured ones. This layer's mean shift is negative from the blank and positive from the stack with no layer, so the calculation doesn't show which way it moves a threshold.", "threshold_shift_of_all_cells_V": {"mean": -0.22, "standard_error": 0.081, "cells": 126, "mean_from_the_stack_with_no_layer": 0.052}, "r2SCAN": {"vacuum_step_hafnia_less_silica_eV": -1.706, "slab_gap_eV": 3.65, "highest_filled_state_shares": {"O": 0.93, "Si": 0.0, "Hf": 0.01, "Al": 0.01, "La": 0.04}, "lowest_empty_state_shares": {"O": 0.38, "Si": 0.0, "Hf": 0.62, "Al": 0.0, "La": 0.0}, "threshold_shift_V": 0.147, "largest_force_left_eV_per_angstrom": 0.038, "dopants": {"Al": {"effective_coordination_number": 4.23, "oxygen_bond_angstrom": 1.792, "share_of_its_oxygens_on_Si": 0.39, "share_of_its_oxygens_on_Hf": 0.39}, "La": {"effective_coordination_number": 3.68, "oxygen_bond_angstrom": 2.313, "share_of_its_oxygens_on_Si": 0.29, "share_of_its_oxygens_on_Hf": 0.43}}, "Si_O_Si_bridges": 44, "oxygens_on_one_Si": 8, "O_O_bonds": 0}, "structure_from_the_learned_potentials": {"cell_angstrom": [10.5, 10.5, 29.0], "elements": "O O Si O O O O Si Si O O Si O O O Si O O Si Si Si O O Si O O O Si O O Si Si O O O O O Si Si O O O Si Si O O Si O O Si O O O O O O O O O Si O Si Si O O O O Si Si O O Si O Hf O Hf O Hf Hf O O Hf Hf O O O O Hf O O O O O O O Hf O Hf O Hf O Hf O O Hf O O Hf O O O Hf O Hf O O O O O Hf O O O Hf O O O O Hf Hf O Hf Hf Hf O O O Hf O O O O O Hf O O O O Al O Al O Al O O La Al Al O O O Al La O", "tags": "01110100010100111001001000001100110001001010111011101010000110101111011111221112112122221122211211111212211122222222111112111212122112122221122211111111111111111111", "positions_angstrom": [[2.293, 9.936, 7.455], [7.729, 0.748, 10.451], [3.599, 7.119, 11.422], [2.824, 5.844, 10.749], [10.026, 10.475, 7.66], [9.248, 5.754, 12.159], [7.614, 9.796, 6.351], [3.198, 8.731, 6.861], [0.568, 2.601, 8.928], [3.62, 1.498, 12.728], [9.346, 1.275, 5.563], [4.712, 0.27, 12.6], [1.461, 1.271, 8.936], [9.196, 4.045, 5.695], [5.536, 3.195, 12.667], [6.15, 6.354, 10.044], [6.034, 0.497, 13.466], [6.15, 9.936, 8.507], [1.002, 10.329, 8.355], [6.577, 4.116, 11.893], [3.392, 6.002, 7.737], [3.493, 7.612, 8.014], [6.988, 5.306, 12.951], [0.441, 7.893, 6.06], [5.853, 1.203, 6.545], [0.282, 7.858, 7.702], [1.754, 5.787, 7.803], [6.083, 5.442, 7.002], [7.409, 6.999, 10.871], [5.18, 0.192, 10.977], [0.398, 6.431, 8.512], [9.341, 2.633, 6.484], [5.949, 4.843, 10.608], [3.583, 3.315, 10.925], [2.081, 8.043, 5.788], [0.166, 2.857, 7.386], [4.703, 9.292, 6.379], [2.904, 4.412, 9.992], [6.062, 10.117, 6.89], [10.09, 9.16, 5.479], [3.217, 4.048, 13.464], [6.029, 2.026, 9.006], [1.798, 4.668, 13.91], [9.2, 10.286, 6.255], [0.755, 9.479, 9.76], [1.465, 3.801, 9.551], [1.188, 8.989, 11.23], [9.614, 5.577, 7.917], [9.491, 1.56, 12.379], [3.938, 3.042, 12.47], [9.757, 2.406, 9.868], [6.267, 6.156, 8.445], [3.84, 6.918, 12.989], [4.55, 5.86, 6.536], [1.047, 10.13, 12.41], [10.116, 6.56, 5.549], [7.469, 5.895, 6.229], [5.995, 3.833, 7.006], [8.076, 2.392, 7.464], [6.24, 0.558, 9.771], [3.764, 9.668, 13.36], [9.087, 5.544, 6.34], [8.716, 1.936, 11.02], [3.85, 4.76, 8.707], [2.692, 8.435, 11.116], [0.286, 7.844, 11.958], [4.929, 7.292, 10.516], [0.193, 6.256, 11.688], [6.465, 2.39, 7.488], [7.852, 3.244, 11.476], [0.318, 6.278, 10.073], [7.871, 6.594, 12.388], [8.014, 7.449, 18.35], [8.437, 0.554, 19.441], [4.777, 0.413, 21.511], [8.269, 1.675, 23.09], [3.061, 9.71, 19.841], [1.277, 5.755, 19.246], [3.064, 3.123, 17.907], [6.515, 2.826, 23.519], [4.652, 4.56, 17.75], [6.583, 8.778, 17.816], [10.015, 4.26, 21.988], [1.109, 1.723, 17.638], [4.776, 5.662, 21.506], [10.022, 0.384, 23.464], [1.266, 0.418, 21.507], [4.771, 6.922, 23.087], [9.78, 8.229, 16.039], [7.908, 2.198, 18.461], [10.025, 8.075, 23.517], [8.272, 8.391, 21.704], [4.774, 8.389, 21.699], [6.538, 10.025, 19.722], [8.435, 9.945, 17.801], [4.77, 1.675, 23.09], [6.54, 4.785, 19.717], [4.633, 5.742, 19.382], [4.7, 9.834, 17.744], [6.53, 3.529, 17.71], [1.702, 8.346, 14.607], [1.267, 1.675, 23.089], [5.281, 7.406, 18.526], [1.266, 3.142, 21.698], [1.268, 6.926, 23.084], [2.96, 1.722, 19.43], [9.974, 5.902, 15.08], [9.984, 3.07, 18.112], [6.526, 0.384, 23.462], [4.769, 3.136, 21.695], [3.019, 5.633, 23.45], [10.022, 9.512, 21.991], [8.265, 5.668, 21.507], [3.018, 4.256, 21.985], [8.267, 3.141, 21.7], [1.261, 5.666, 21.504], [5.17, 2.079, 18.207], [3.001, 4.481, 19.855], [2.92, 6.951, 19.312], [10.039, 8.433, 18.058], [8.426, 4.617, 17.72], [3.019, 8.073, 23.516], [1.244, 4.257, 17.909], [4.63, 0.516, 19.372], [9.996, 4.455, 19.842], [6.52, 5.633, 23.463], [10.154, 6.962, 19.497], [6.519, 8.074, 23.521], [3.14, 8.36, 17.867], [6.525, 9.508, 21.993], [8.277, 0.417, 21.509], [1.304, 0.512, 19.298], [8.427, 5.771, 19.367], [6.518, 4.26, 21.99], [6.875, 3.132, 15.847], [10.017, 2.826, 23.517], [3.019, 0.383, 23.458], [8.271, 6.922, 23.091], [3.018, 2.824, 23.515], [1.149, 7.052, 17.4], [10.12, 1.714, 19.64], [1.272, 8.392, 21.693], [10.016, 5.634, 23.46], [3.022, 9.508, 21.99], [2.105, 5.891, 14.948], [1.358, 9.514, 17.909], [3.779, 7.726, 16.149], [2.834, 2.608, 16.085], [0.675, 7.061, 15.615], [7.988, 7.697, 13.501], [1.125, 2.162, 15.73], [6.97, 8.945, 15.871], [10.232, 0.43, 13.437], [0.843, 3.496, 14.447], [9.794, 2.522, 16.156], [7.084, 0.853, 15.306], [2.118, 9.924, 13.907], [3.195, 7.3, 14.569], [1.086, 0.716, 14.623], [1.138, 5.298, 12.548], [8.923, 10.21, 14.327], [8.457, 8.596, 14.918], [8.953, 4.178, 14.646], [10.041, 9.69, 19.832]]}, "structure_after_r2SCAN": {"cell_angstrom": [10.5, 10.5, 29.0], "elements": "O O Si O O O O Si Si O O Si O O O Si O O Si Si Si O O Si O O O Si O O Si Si O O O O O Si Si O O O Si Si O O Si O O Si O O O O O O O O O Si O Si Si O O O O Si Si O O Si O Hf O Hf O Hf Hf O O Hf Hf O O O O Hf O O O O O O O Hf O Hf O Hf O Hf O O Hf O O Hf O O O Hf O Hf O O O O O Hf O O O Hf O O O O Hf Hf O Hf Hf Hf O O O Hf O O O O O Hf O O O O Al O Al O Al O O La Al Al O O O Al La O", "tags": "01110100010100111001001000001100110001001010111011101010000110101111011111221112112122221122211211111212211122222222111112111212122112122221122211111111111111111111", "positions_angstrom": [[2.293, 9.936, 7.455], [7.749, 0.759, 10.456], [3.645, 7.069, 11.352], [2.903, 5.75, 10.764], [10.026, 10.475, 7.66], [9.266, 5.701, 12.046], [7.614, 9.796, 6.351], [3.198, 8.731, 6.861], [0.568, 2.601, 8.928], [3.684, 1.447, 12.722], [9.346, 1.275, 5.563], [4.807, 0.239, 12.559], [1.461, 1.271, 8.936], [9.196, 4.045, 5.695], [5.602, 3.099, 12.536], [6.14, 6.365, 10.021], [6.135, 0.475, 13.403], [6.15, 9.936, 8.507], [1.002, 10.329, 8.355], [6.596, 4.111, 11.832], [3.392, 6.002, 7.737], [3.493, 7.612, 8.014], [7.022, 5.284, 12.897], [0.441, 7.893, 6.06], [5.853, 1.203, 6.545], [0.282, 7.858, 7.702], [1.754, 5.787, 7.803], [6.083, 5.442, 7.002], [7.412, 6.993, 10.82], [5.21, 0.175, 10.938], [0.398, 6.431, 8.512], [9.341, 2.633, 6.484], [5.911, 4.864, 10.599], [3.601, 3.162, 10.803], [2.081, 8.043, 5.788], [0.166, 2.857, 7.386], [4.703, 9.292, 6.379], [2.925, 4.346, 9.971], [6.062, 10.117, 6.89], [10.09, 9.16, 5.479], [3.359, 4.111, 13.24], [6.029, 2.026, 9.006], [1.966, 4.704, 13.775], [9.2, 10.286, 6.255], [0.747, 9.456, 9.726], [1.452, 3.803, 9.556], [1.177, 8.955, 11.18], [9.614, 5.577, 7.917], [9.547, 1.649, 12.367], [4.003, 2.969, 12.35], [9.756, 2.394, 9.84], [6.267, 6.156, 8.445], [4.041, 6.886, 12.879], [4.55, 5.86, 6.536], [1.136, 10.145, 12.303], [10.116, 6.56, 5.549], [7.469, 5.895, 6.229], [5.995, 3.833, 7.006], [8.076, 2.392, 7.464], [6.265, 0.561, 9.753], [3.882, 9.597, 13.264], [9.087, 5.544, 6.34], [8.732, 1.954, 10.998], [3.85, 4.76, 8.707], [2.641, 8.318, 11.093], [0.194, 7.894, 11.935], [4.923, 7.333, 10.401], [0.2, 6.3, 11.667], [6.465, 2.39, 7.488], [7.901, 3.289, 11.41], [0.388, 6.321, 10.068], [7.9, 6.558, 12.31], [8.283, 7.499, 18.104], [8.712, 0.616, 19.125], [5.07, 0.468, 21.189], [8.562, 1.73, 22.768], [3.357, 9.774, 19.531], [1.541, 5.791, 18.92], [3.367, 3.177, 17.579], [6.808, 2.881, 23.197], [4.935, 4.63, 17.422], [6.842, 8.809, 17.596], [10.309, 4.316, 21.666], [1.359, 1.762, 17.344], [5.07, 5.718, 21.183], [10.316, 0.44, 23.142], [1.559, 0.474, 21.184], [5.064, 6.978, 22.765], [9.977, 8.201, 15.806], [8.159, 2.256, 18.165], [10.318, 8.131, 23.195], [8.566, 8.446, 21.382], [5.067, 8.445, 21.376], [6.822, 10.087, 19.43], [8.702, 10.006, 17.495], [5.063, 1.73, 22.768], [6.817, 4.833, 19.405], [4.899, 5.783, 19.076], [4.986, 9.912, 17.451], [6.81, 3.619, 17.407], [1.865, 8.301, 14.43], [1.56, 1.731, 22.767], [5.532, 7.478, 18.306], [1.559, 3.198, 21.375], [1.562, 6.981, 22.762], [3.241, 1.771, 19.085], [10.19, 5.858, 14.849], [10.238, 3.114, 17.809], [6.819, 0.44, 23.14], [5.062, 3.192, 21.373], [3.312, 5.688, 23.127], [10.315, 9.568, 21.668], [8.558, 5.724, 21.184], [3.311, 4.311, 21.663], [8.56, 3.197, 21.377], [1.554, 5.721, 21.182], [5.466, 2.145, 17.885], [3.285, 4.518, 19.532], [3.186, 6.983, 19.026], [10.3, 8.467, 17.796], [8.701, 4.668, 17.417], [3.313, 8.128, 23.193], [1.522, 4.285, 17.582], [4.919, 0.596, 19.058], [10.283, 4.499, 19.524], [6.813, 5.689, 23.141], [10.423, 7.004, 19.238], [6.813, 8.13, 23.198], [3.421, 8.436, 17.637], [6.818, 9.564, 21.671], [8.57, 0.473, 21.186], [1.577, 0.563, 18.982], [8.709, 5.813, 19.067], [6.811, 4.315, 21.667], [7.134, 3.191, 15.553], [10.31, 2.882, 23.195], [3.313, 0.439, 23.135], [8.564, 6.978, 22.769], [3.312, 2.88, 23.193], [1.363, 7.071, 17.161], [10.393, 1.768, 19.334], [1.565, 8.448, 21.371], [10.309, 5.69, 23.137], [3.316, 9.564, 21.668], [2.327, 5.881, 14.837], [1.631, 9.554, 17.617], [4.044, 7.764, 15.947], [3.115, 2.58, 15.792], [0.858, 7.031, 15.397], [8.083, 7.671, 13.386], [1.372, 2.156, 15.507], [7.158, 8.924, 15.671], [10.371, 0.476, 13.332], [1.074, 3.462, 14.246], [10.001, 2.498, 15.892], [7.267, 0.865, 15.195], [2.242, 9.893, 13.768], [3.393, 7.313, 14.422], [1.245, 0.682, 14.494], [1.19, 5.388, 12.508], [9.076, 10.204, 14.167], [8.633, 8.593, 14.732], [9.172, 4.122, 14.338], [10.318, 9.75, 19.523]]}, "run_times": ["melt and quench of 2 cells with the learned potential PET-MAD, 64 runs (164 atoms): 3,128 to 5,920 s each on 4 vCPUs (AMD EPYC).", "r²SCAN relaxation, 128 runs (164 atoms): 128 to 1,549 s each on 16 vCPUs (AMD EPYC, Intel Xeon).", "HSE06 single point, 4 runs (164 atoms): 584 to 747 s each on 16 vCPUs (Intel Xeon)."]}